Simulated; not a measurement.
{"formula": "Sm2MgGe2", "space_group": "P4/mbm", "property": "shifts of the vibrations at Γ with pressure", "method": {"name": "harmonic modes at Γ, from force constants by perturbation theory in r²SCAN, in cells with 2% less and more volume, with the shape and atoms relaxed", "program": "Our DFT code, with our own scripts for the modes and their slopes", "known_error": "In our only test on a metal, Sb, the slope was nearly twice the measured one, while in 14 insulators without moments, half of 62 measured slopes, all under 10 cm⁻¹ per GPa, were met within 0.4."}, "notes": ["A Grüneisen parameter is −d ln ν/d ln V, and a slope is that times the frequency over the bulk modulus, both at zero pressure and 0 K.", "In our tests, two codes' Grüneisen parameters differed by up to 0.15 for lines above 170 cm⁻¹, and mostly by up to 0.4 for those from 90 to 150, and none under 90 was compared. For a line near 90 cm⁻¹ that pressure softens fast, they were −5.9 and −4.4.", "In our tests on 20 non-magnetic metals in r²SCAN, 1.5 times the k-points along each axis changed the highest line's Grüneisen parameter by 3% or less in 18, and by 10 and 14% in the other two.", "The k-points can move a metal's low modes far: in our tests a denser mesh raised one by half in one metal, and made a large imaginary one real in another.", "Our tests of these vibrations against measurement had no crystal with a partly filled 4f shell in the core.", "The remaining notes are on the crystal's structure and ground state.", "Sm is calculated as trivalent, with its 4f electrons held in the core, so their moment and levels are left out. Its PAW file is pslibrary's, regenerated with an added f projector that was set by agreement with VASP."], "caution": "Some of these results are doubtful; see the notes after them.", "structure": {"cell": {"a": 7.378, "c": 4.324}, "sites": [["Sm", "4g", 0.1785, 0.6785, 0], ["Mg", "2b", 0, 0, 0.5], ["Ge", "4h", 0.3791, 0.8791, 0.5]], "relaxed_in": "r²SCAN", "starting_structure": "a calculated one from the Materials Project"}, "values": {"highest_mode_slope_cm-1_per_GPa": 4.1, "highest_mode_gruneisen_parameter": 1.3, "least_gruneisen_parameter_of_modes_from_50_cm-1": 0.8, "modes": [{"frequency_cm-1": 78, "symmetry": "B1g", "allowed_in": "Raman", "gruneisen_parameter": 0.8, "slope_cm-1_per_GPa": 0.9, "kinetic_energy_and_motion": "Sm 99%"}, {"frequency_cm-1": 101, "symmetry": "Eg", "allowed_in": "Raman", "gruneisen_parameter": 1.6, "slope_cm-1_per_GPa": 2.2, "kinetic_energy_and_motion": "Sm 84%, Ge 16%"}, {"frequency_cm-1": 102, "symmetry": "A2g", "allowed_in": "neither Raman nor infrared", "gruneisen_parameter": 0.8, "slope_cm-1_per_GPa": 1.1, "kinetic_energy_and_motion": "Sm 74%, Ge 26%"}, {"frequency_cm-1": 107, "symmetry": "B1u", "allowed_in": "neither Raman nor infrared", "gruneisen_parameter": 1.7, "slope_cm-1_per_GPa": 2.4, "kinetic_energy_and_motion": "Sm 92%"}, {"frequency_cm-1": 109, "symmetry": "Eu", "allowed_in": "infrared", "gruneisen_parameter": 1.4, "slope_cm-1_per_GPa": 2.1, "kinetic_energy_and_motion": "Sm 79%, Ge 16%"}, {"frequency_cm-1": 114, "symmetry": "A1g", "allowed_in": "Raman", "gruneisen_parameter": 1.4, "slope_cm-1_per_GPa": 2.1, "kinetic_energy_and_motion": "Sm 94%"}, {"frequency_cm-1": 131, "symmetry": "A2g", "allowed_in": "neither Raman nor infrared", "gruneisen_parameter": 2.0, "slope_cm-1_per_GPa": 3.5, "kinetic_energy_and_motion": "Ge 74%, Sm 26%; turns Ge₂ groups"}, {"frequency_cm-1": 133, "symmetry": "B1g", "allowed_in": "Raman", "gruneisen_parameter": 1.7, "slope_cm-1_per_GPa": 3.1, "kinetic_energy_and_motion": "Ge 99%; turns Ge₂ groups"}, {"frequency_cm-1": 136, "symmetry": "Eu", "allowed_in": "infrared", "gruneisen_parameter": 1.5, "slope_cm-1_per_GPa": 2.7, "kinetic_energy_and_motion": "Ge 71%, Sm 24%; shifts Ge₂ groups"}, {"frequency_cm-1": 144, "symmetry": "B2g", "allowed_in": "Raman", "gruneisen_parameter": 1.4, "slope_cm-1_per_GPa": 2.7, "kinetic_energy_and_motion": "Sm 100%"}, {"frequency_cm-1": 144, "symmetry": "Eu", "allowed_in": "infrared", "gruneisen_parameter": 1.7, "slope_cm-1_per_GPa": 3.2, "kinetic_energy_and_motion": "Ge 74%, Sm 23%; shifts Ge₂ groups"}, {"frequency_cm-1": 150, "symmetry": "Eg", "allowed_in": "Raman", "gruneisen_parameter": 1.8, "slope_cm-1_per_GPa": 3.7, "kinetic_energy_and_motion": "Ge 84%, Sm 16%; turns Ge₂ groups"}, {"frequency_cm-1": 151, "symmetry": "B1u", "allowed_in": "neither Raman nor infrared", "gruneisen_parameter": 1.6, "slope_cm-1_per_GPa": 3.3, "kinetic_energy_and_motion": "Ge 92%; shifts Ge₂ groups"}, {"frequency_cm-1": 171, "symmetry": "A2u", "allowed_in": "infrared", "gruneisen_parameter": 1.49, "slope_cm-1_per_GPa": 3.4, "kinetic_energy_and_motion": "Ge 50%, Mg 41%; stretches Sm–Ge"}, {"frequency_cm-1": 175, "symmetry": "A1u", "allowed_in": "neither Raman nor infrared", "gruneisen_parameter": 1.3, "slope_cm-1_per_GPa": 3.1, "kinetic_energy_and_motion": "Mg 100%"}, {"frequency_cm-1": 183, "symmetry": "A2u", "allowed_in": "infrared", "gruneisen_parameter": 1.69, "slope_cm-1_per_GPa": 4.2, "kinetic_energy_and_motion": "Mg 54%, Sm 27%, Ge 20%; stretches Sm–Ge"}, {"frequency_cm-1": 208, "symmetry": "Eu", "allowed_in": "infrared", "gruneisen_parameter": 2.06, "slope_cm-1_per_GPa": 5.8, "kinetic_energy_and_motion": "Mg 96%; stretches Mg–Ge"}, {"frequency_cm-1": 225, "symmetry": "Eu", "allowed_in": "infrared", "gruneisen_parameter": 1.83, "slope_cm-1_per_GPa": 5.5, "kinetic_energy_and_motion": "Mg 86%; stretches Mg–Ge"}, {"frequency_cm-1": 226, "symmetry": "A1g", "allowed_in": "Raman", "gruneisen_parameter": 1.46, "slope_cm-1_per_GPa": 4.5, "kinetic_energy_and_motion": "Ge 94%; stretches Ge–Ge"}, {"frequency_cm-1": 233, "symmetry": "B2g", "allowed_in": "Raman", "gruneisen_parameter": 1.3, "slope_cm-1_per_GPa": 4.1, "kinetic_energy_and_motion": "Ge 100%; stretches Ge–Ge"}], "bulk_modulus_GPa": 74, "percent_change_of_axes_for_1_percent_of_volume": {"a": 0.37, "c": 0.26}}, "ground_state": {"method": "r²SCAN", "program": "our DFT code", "energy_above_hull_meV_per_atom": 0, "magnetic_order_without_4f_moments": "none"}, "notes_on_the_results": {"notes": ["If it's really a metal, free electrons largely hide the infrared lines.", "A separate calculation of its harmonic spectrum, by frozen waves, found no imaginary mode at its own wavevectors."]}, "run_times": {"this_property": ["Our DFT code, r²SCAN relaxation in a fixed cell, 5 runs (10 atoms, 384 k-points): from 6 s (1 step) to 29 s (3 steps) on 16 vCPUs, summing to 77 s.", "Our DFT code, r²SCAN DFPT Γ-point phonons with their ground state, 3 runs (10 atoms, 384 k-points): 2.5 to 8.7 min each on 16 vCPUs, summing to 15 min.", "Together these used 4.2 vCPU-hours."]}}